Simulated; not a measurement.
{"formula": "CsRbSnSe3", "space_group": "C2/m", "property": "orbital make-up of the electronic states", "method": {"name": "r²SCAN+rVV10, with Löwdin's projections of the states", "program": "our DFT code", "known_error": "In our tests on 61 crystals, our DFT code and VASP agreed within 0.05 eV on a centre and 1 point on a share nine times in ten, but another choice of orbitals often changes a share by 10 to 60% of itself, and typically moves a centre by 0.1 eV, or by 0.3 for an early metal's d and 0.7 for a metal's p."}, "notes": ["Our DFT code projects the states on free atoms' orbitals, made orthogonal by Löwdin's method, and our own script averages over energy, so counts and shares are approximate.", "A shell's centre is the mean energy of the middle 80% of its filled states, over all its element's atoms, and its marks are the means around their 10% and 90% points. Its count includes its share of the bonds, so a formally empty shell has one too.", "Energies are from the valence-band top, and states are counted down to −17 eV. A shell may have gaps between its marks, so its centre is a mean and needn't be a level. Weight in a distant band can pull a mark far out, and the centre too.", "The shares of the highest filled and the lowest empty state are means over any states that are degenerate with them. Those within 0.3 eV can differ, since a flatter band nearby can outweigh that state.", "The rest of the states lies in shells that aren't named, such as most elements' outer s, or in no orbital, as between the atoms. Most metals' empty p shells aren't projected on, so their neighbours' counts and shares take in part of that weight.", "The empty d shell of Cs isn't projected on, so the other atoms' shares take in part of that weight.", "These states are calculated without spin–orbit coupling, which would split Cs 5p, Rb 4p, Se 4p and Sn 5p.", "The remaining notes are on the crystal's structure and ground state.", "The gap in r²SCAN+rVV10 is typically 20 to 30% too narrow, by our tests."], "structure": {"cell": {"a": 14.477, "b": 7.343, "c": 10.435, "beta": 125.81}, "sites": [["Cs", "4i", 0.1926, 0, 0.822], ["Rb", "4i", 0.4141, 0, 0.6333], ["Sn", "4i", 0.1264, 0, 0.1948], ["Se", "4g", 0, 0.2618, 0], ["Se", "4i", 0.119, 0, 0.4251], ["Se", "4i", 0.3145, 0, 0.2417]], "relaxed_in": "r²SCAN+rVV10", "starting_structure": "a calculated one from the Open Quantum Materials Database"}, "values": {"filled_shells": {"Cs 5p": {"electrons_per_atom": 6.0, "centre_eV": -7.59, "lower_mark_eV": -7.7, "upper_mark_eV": -7.5}, "Rb 4p": {"electrons_per_atom": 6.0, "centre_eV": -10.12, "lower_mark_eV": -10.2, "upper_mark_eV": -10.0}, "Sn 5s": {"electrons_per_atom": 1.2, "centre_eV": -7.5, "lower_mark_eV": -12.8, "upper_mark_eV": -5.8}, "Sn 5p": {"electrons_per_atom": 2.1, "centre_eV": null, "lower_mark_eV": null, "upper_mark_eV": -1.8}, "Se 4p": {"electrons_per_atom": 4.8, "centre_eV": -1.16, "lower_mark_eV": -3.9, "upper_mark_eV": -0.2}}, "shares_within_0.3_eV_of_the_valence_band_top_percent": {"Se 4p": 97, "the rest": 3}, "shares_within_0.3_eV_of_the_conduction_band_bottom_percent": {"Se 4p": 48, "Sn 5s": 31, "Sn 5p": 6, "the rest": 14}, "shares_of_the_highest_filled_state_percent": {"Se 4p": 98, "the rest": 2}, "shares_of_the_lowest_empty_state_percent": {"Se 4p": 43, "Sn 5s": 32, "Sn 5p": 8, "the rest": 17}}, "ground_state": {"method": "r²SCAN+rVV10", "program": "our DFT code", "energy_above_hull_meV_per_atom": 0, "magnetic_order": "none"}, "notes_on_the_results": {"notes": ["Part of Sn 5p lies far down, among the s bands, which pull its lower mark down to −11.8 eV, and can pull its centre too, which comes out at −4.53 eV, so neither is given as a value.", "The highest energy at which Cs 5p holds most of the states is −7.45 eV, and the next band begins 1.10 eV above that. The highest energy at which Rb 4p holds most of the states is −10.00 eV, and the next band begins 2.25 eV above that.", "The remaining notes are on the crystal's structure and ground state.", "The crystal's relaxation began in space group P-1 with 12 atoms in the primitive cell, and ended within 0.03 Å of the higher symmetry of space group C2/m."]}, "run_times": {"this_property": ["Our DFT code, r²SCAN+rVV10 single point with density of states (12 atoms, 48 k-points, 504-point k-mesh for the density of states): 1.9 min on 16 vCPUs (Intel Xeon)."]}}